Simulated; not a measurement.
{"formula": "V3Fe2Pt3", "space_group": "Immm", "property": "plasma frequency and Fermi velocity", "method": {"name": "r²SCAN", "program": "The DFT code and BoltzTraP2 26.3.1", "known_error": "In our tests on 28 metals, its plasma frequencies missed the measured ones by 13% in the median and were mostly too high, most of all in the magnets Fe and FeSn, at 1.7 and 2.6 times the measured."}, "notes": ["BoltzTraP2 interpolated the bands from 322 irreducible k-points. The sums over the Fermi surface are at 300 K, without spin–orbit coupling. The plasma frequency is Drude's, unscreened. All electrons are taken to have one mean free path λ, which isn't calculated. Correlations that make electrons heavier are left out.", "These are the figures of the magnetic order that is given, and can change much with that order.", "The remaining notes are on the crystal's structure and ground state.", "r²SCAN puts the magnetic metals Cr, Fe and Co too low in energy beside many of their compounds, so one that has been made can seem unstable, most of all where that element is among its competing phases.", "r²SCAN can give a metal moments that are too large, or that the real one lacks, and can choose the wrong order.", "r²SCAN's large moments on V made several metals' volumes over 5% too large in our tests."], "structure": {"cell": {"a": 3.816, "b": 3.932, "c": 14.858}, "sites": [["V", "2a", 0, 0, 0], ["V", "4j", 0.5, 0, 0.3631], ["Fe", "4i", 0, 0, 0.2496], ["Pt", "2c", 0.5, 0.5, 0], ["Pt", "4j", 0.5, 0, 0.1277]], "relaxed_in": "r²SCAN", "starting_structure": "a calculated one from the Alexandria database"}, "values": {"plasma_frequency_eV": 4.06, "rms_fermi_velocity_1e5_m_per_s": 3.66, "resistivity_times_mean_free_path_1e-16_ohm_m2": 11.9, "lowest_plasma_frequency_eV": 2.83, "highest_plasma_frequency_eV": 5.17, "resistivity_times_mean_free_path_along_best_axis_1e-16_ohm_m2": 7.65, "resistivity_times_mean_free_path_along_worst_axis_1e-16_ohm_m2": 25.1, "spin_polarisation_of_current_percent": 34}, "ground_state": {"method": "r²SCAN", "program": "dft", "energy_above_hull_meV_per_atom": 77, "magnetic_order": "ferrimagnetic"}, "notes_on_the_results": {"notes": ["The plasma frequency is 5.17 eV along a, 3.86 along b and 2.83 along c, with a root mean square of 4.06.", "The resistivity times λ is 7.65 × 10⁻¹⁶ Ω m² along a, 12.3 along b and 25.1 along c, with a harmonic mean of 11.9.", "The mean plasma frequency is 3.33 eV for the majority spin and 2.33 eV for the minority spin, which add in squares. In these sums the two spins have 0.31 and 0.35 states per eV and atom, with root-mean-square velocities of 4.36 and 2.90 × 10⁵ m/s. With one relaxation time, the current's spin polarisation is 34%, in favour of the majority spin."]}, "run_times": {"this_property": ["r²SCAN single point with band energies, 3 runs (8 atoms, 800 k-points, spin-polarised): from 27 s (bands at 130 k-points) to 29 s (bands at 320 k-points) on 16 vCPUs (AMD EPYC), summing to 83 s.", "BoltzTraP2, band interpolation and Boltzmann transport, 2 runs (8 atoms): 6 s (18 bands, 130 irreducible k-points) and 7 s (19 bands, 322 irreducible k-points) on 4 vCPUs (AMD EPYC).", "Together these used 23 vCPU-minutes."]}}